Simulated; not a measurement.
{"formula": "Li3PtRh3O8", "space_group": "R-3m", "property": "spin–orbit splittings at the band edges", "method": {"name": "r²SCAN with spin–orbit coupling", "program": "dft", "known_error": "In our tests on 11 semiconductors with no atom heavier than tellurium, r²SCAN's split-off energies were typically 5% under the measured ones (in Carrier and Wei, arXiv:cond-mat/0403409), while its gaps are usually too narrow, and its spin splittings have had only one test against measurement (Sakano et al., arXiv:1205.3005)."}, "notes": ["The bands, and so the gap, were made self-consistent with spin–orbit coupling, with no atom moved.", "The crystal has an inversion, which with time reversal keeps every level twofold, so no band's spins are split.", "Coordinates of k are in the reciprocal axes of the conventional cell.", "The remaining notes are on the crystal's structure and ground state.", "In our tests on compounds of Rh, Ir, Pd, Pt or Au with oxygen or a halogen, the gap in r²SCAN was typically 30 to 50% narrower than HSE06's, which may itself be too wide."], "values": {"r²SCAN_gap_without_the_coupling_eV": 1.79, "r²SCAN_gap_with_the_coupling_eV": 1.81, "valence_top_at": "zone-boundary point k = (0, 0.5, 1)", "conduction_bottom_at": "near k = (0, 0.44, 0.94)", "valence_spin_splitting_meV": 0, "valence_spin_splitting_coefficient_α_eV_Å": 0, "conduction_spin_splitting_meV": 0, "conduction_spin_splitting_coefficient_α_eV_Å": 0}, "structure": {"cell": {"a": 6.108, "c": 14.207}, "sites": [["Li", "9d", 0.5, 0, 0.5], ["Pt", "3a", 0, 0, 0], ["Rh", "9e", 0.5, 0, 0], ["O", "6c", 0, 0, 0.2575], ["O", "18h", 0.1635, 0.8365, 0.0736]], "relaxed_in": "r²SCAN", "starting_structure": "a calculated one from the Alexandria database"}, "ground_state": {"method": "r²SCAN", "program": "dft", "energy_above_hull_meV_per_atom": 42, "magnetic_order": "none"}, "notes_on_the_results": {"notes": ["Without the coupling, neither edge is a threefold level that lies clear of the other bands, so no split-off energy is given."]}, "run_times": {"this_property": ["r²SCAN+SOC single point with band energies (15 atoms, 4×4×4 k-mesh, with a search for the band edges over many further k-points): 9 s on 16 vCPUs (Intel Xeon)."]}}